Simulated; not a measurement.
{"formula": "PdSe2", "space_group": "Pbca", "property": "a U for most anions' p and metals' d shells, and the gap", "method": {"name": "ACBN0, starting from the crystal as relaxed in r²SCAN", "program": "Octopus 16.4; Quantum ESPRESSO 7.5", "run_in": "PBEsol+U by ACBN0", "as_run": ["Octopus calculated a U, less its J, for each shell below, from its own orbitals and occupations by ACBN0, self-consistently in PBEsol, without spin or spin–orbit coupling and with no atom moved."], "by_quantity": ["band gap: PBEsol with ACBN0's U's"], "in_general": "ACBN0 gives most anions' p shells and most metals' filled or filling d shells a U, from their Hartree–Fock energy, self-consistently in PBEsol without spin–orbit coupling. Its orbitals aren't orthogonalised, which can change gaps by 1 eV. A magnet starts from its ground state's order, and its orbitals' states aren't searched. On 67 crystals, four magnetic, our tests missed measured gaps by 0.5 eV on average, and by up to 2.4. Octopus calculates the U's and the bands, and Quantum ESPRESSO checks the gap with the same U's. Our own scripts read the gaps from them."}, "notes": ["Octopus calculated a U, less its J, for each shell below, from its own orbitals and occupations by ACBN0, self-consistently in PBEsol, without spin or spin–orbit coupling and with no atom moved.", "Hubbard U: Pd 4d 4.16 and Se 4p 2.32 eV. No other shell gets one. A state counts towards a U by its share on that shell, so the U is smaller, often by half, where the shell's band mixes with another.", "The band edges were sought on the k-mesh, and at the ground state's own edges and nearest valleys."], "structure": {"cell": {"a": 5.763, "b": 5.905, "c": 8.142}, "sites": [["Pd", "4a", 0, 0, 0], ["Se", "8c", 0.1113, 0.119, 0.4111]], "relaxed_in": "r²SCAN", "starting_structure": "a measured one from the Crystallography Open Database"}, "values": {"band_gap_by_ACBN0_in_eV": 0.3, "mean_U_of_the_most_electronegative_anion's_p_shell_by_ACBN0_in_eV": 2.3}, "notes_on_the_results": {"notes": ["Band gap: those U's give 0.30 eV (Quantum ESPRESSO, which checks it, gives 0.29 eV). It is indirect, and the least direct one is 0.95 eV. In plain PBEsol, on the same structure, the gap is 0.17 eV."]}, "run_times": {"this_calculation": ["Octopus, PBEsol ACBN0 self-consistent DFT+U ground state with a second run without U (12 atoms, 32 k-points, 34×36×48 real-space grid): 30 min on 16 vCPUs (AMD EPYC)."]}}